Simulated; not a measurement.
{"formula": "In3AlF6", "space_group": "Immm", "property": "relaxed structure and formation energy", "method": {"name": "r²SCAN", "program": "dft", "known_error": "On oxides and halides in our tests, it missed measured formation enthalpies by 0.07 eV per atom and volumes by 1% on average. Its competing phases and elements may have used any of our builds. Put on one zero, their energies agreed within 0.13 meV per atom in nine of ten, but about one magnetic run in fifty ended in another state."}, "notes": ["A learned potential took the relaxation's first steps, and DFT finished it. No distortion of lower symmetry was looked for, except any that an order of spins or orbitals brings, so the crystal may be unstable against one.", "The hull is built from a list of measured and predicted phases of these elements, in the same method. Most of those were relaxed by a learned potential and then loosely by DFT, which in a few left the potential's cell as it was.", "A label such as In1 counts that element's sites, in the structure's order.", "The formation energy is relative to tetragonal In, fcc Al and F₂ molecules.", "Our list of phases has no other structure of this formula, so none was compared.", "The gap of a halide in r²SCAN is typically 25 to 35% too narrow, by our tests."], "values": {"formation_energy_eV_per_atom": -2.586, "energy_above_hull_meV_per_atom": 86, "cohesive_energy_eV_per_atom": 4.19, "band_gap_eV": 3.05, "gap_is_direct": false, "least_direct_gap_eV": 3.38, "density_g_per_cm3": 4.53, "volume_Å3_per_atom": 17.8, "magnetic_order": "none", "dimensions_of_bonding": 3, "is_polar": false, "nearest_neighbours_Å": {"Al–F": 1.8, "In–F": 2.66}, "neighbours": {"In1": "6 F (2 at 2.69 and 4 at 2.75 Å)", "In2": "6 F (4 at 2.66 and 2 at 2.77 Å)", "Al": "6 F (2 at 1.80 and 4 at 1.82 Å) [AlF₆ octahedron, angles 85 to 95°]", "F1": "1 Al at 1.80 Å and 3 In (1 at 2.69 and 2 at 2.77 Å)", "F2": "1 Al at 1.82 Å and 3 In (2 at 2.66 and 1 at 2.75 Å)"}, "shortest_distances_of_other_pairs_Å": {"In–Al": 3.35, "In–In": 3.77}, "lowest_mixture_of_other_formulas": [{"formula": "InF2", "space_group": "C2/c", "share_of_atoms": 0.45, "formation_energy_eV_per_atom": -2.498, "structure_is_from": "Alexandria"}, {"formula": "AlF3", "space_group": "R-3c", "share_of_atoms": 0.4, "formation_energy_eV_per_atom": -3.87, "structure_is_from": "the Materials Project"}, {"formula": "In", "share_of_atoms": 0.15}], "energy_above_that_mixture_meV_per_atom": 86}, "structure": {"cell": {"a": 5.547, "b": 7.156, "c": 8.97}, "sites": [["In", "2a", 0, 0, 0], ["In", "4j", 0.5, 0, 0.2901], ["Al", "2c", 0.5, 0.5, 0], ["F", "4i", 0, 0, 0.2998], ["F", "8n", 0.2572, 0.3279, 0]], "relaxed_in": "r²SCAN", "before_relaxation": {"source": "a calculated one, made by putting other elements into a structure from the Materials Project or the Crystallography Open Database and relaxing it with the learned potential PET-OMat", "space_group": "Immm", "cell": {"a": 5.709, "b": 7.155, "c": 9.118}, "sites": [["In", "2a", 0, 0, 0], ["In", "4j", 0.5, 0, 0.2897], ["Al", "2c", 0.5, 0.5, 0], ["F", "4i", 0, 0, 0.2993], ["F", "8n", 0.2629, 0.3237, 0]]}}, "notes_on_the_results": {"notes": ["Through its 6 F, In1 shares edges with 4 In, and corners with 4 In (In–F–In 88°) and 6 Al. Through its 6 F, In2 shares faces with 1 In and 2 Al, edges with 2 In, and corners with 4 In (In–F–In 88 to 176°). Through its 6 F, Al shares faces with 4 In, and corners with 6 In.", "No moments survive from a start with parallel spins.", "The band gap is indirect, from the zone-boundary point k = (0, 0.5, 0.5) to a point near k = (0.28, 0.75, 0). The least direct gap lies at a point near k = (0.24, 0.72, 0). Here k is in the reciprocal axes of the conventional cell."]}, "run_times": {"relaxation_and_ground_state": ["r²SCAN single point (10 atoms, 4×4×4 k-mesh, spin-polarised): 6 s on 4 vCPUs (AMD EPYC 9R45).", "r²SCAN relaxation (10 atoms, 4×4×4 k-mesh, 7 steps): 7 s on 16 vCPUs (AMD EPYC).", "r²SCAN relaxation (10 atoms, 256 k-points, 2 steps): 12 s on 4 vCPUs (Intel Xeon 6975P-C).", "r²SCAN single point with band energies, 3 runs (10 atoms, 4×4×4 k-mesh): from 7 s (bands at 15 k-points) to 13 s (bands at 37 k-points) on 4 vCPUs (Intel Xeon), summing to 30 s.", "Together these used 5.1 vCPU-minutes."]}}